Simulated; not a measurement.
{"formula": "FeNiAs", "space_group": "Pm", "property": "magnetic moments under pressure", "method": {"name": "r²SCAN, from cells of slightly less and more volume with the shape and atoms relaxed, at 0 K", "program": "dft", "known_error": "In our tests of r²SCAN on three strongly magnetic metals, the net moment's fall with pressure was within 12% of the measured one in two of them, but three times too small in YFe₂, and in 29 crystals whose d ln m/d ln V was 1 or more, another meta-GGA found no magnetic order in half, and typically differed by a factor of two in the rest."}, "notes": ["The remaining notes are on the crystal's structure and ground state.", "r²SCAN puts the magnetic metals Cr, Fe and Co too low in energy beside many of their compounds, so one that has been made can seem unstable, most of all where that element is among its competing phases.", "r²SCAN can give a metal moments that are too large, or that the real one lacks, and can choose the wrong order."], "caution": "The crystal's structure or ground state is in some doubt; see the notes after the results.", "values": {"log_moment_slope_with_log_volume": 0.76, "hydrostatic_bulk_modulus_GPa": 139}, "structure": {"cell": {"a": 5.995, "b": 3.665, "c": 6.039, "beta": 119.29}, "sites": [["Fe", "1a", 0, 0, 0], ["Fe", "1a", 0.1788, 0, 0.6258], ["Fe", "1a", 0.58, 0, 0.4178], ["Ni", "1b", 0.3412, 0.5, 0.0178], ["Ni", "1b", 0.582, 0.5, 0.7607], ["Ni", "1b", 0.8406, 0.5, 0.2664], ["As", "1a", 0.5954, 0, 0.0171], ["As", "1b", 0.2541, 0.5, 0.347], ["As", "1b", 0.9206, 0.5, 0.6806]], "relaxed_in": "r²SCAN", "starting_structure": "a calculated one from the Open Quantum Materials Database"}, "ground_state": {"method": "r²SCAN", "program": "dft", "energy_above_hull_meV_per_atom": 73, "magnetic_order": "antiferromagnetic"}, "notes_on_the_results": {"notes": ["With 2% less and more volume (steps of 0.02 in ln V), and the shape and atoms relaxed, in the same magnetic order, the pressure changes by +2.90 and −2.65 GPa, which is a bulk modulus of 139 GPa. Each 1% of volume changes a by 0.30%, b by 0.34% and c by 0.33%, and the angles too.", "The integral of the spin density's size, which is 1.08 μB per atom, changes by −1.59% when squeezed and by +1.45% when stretched, so d ln m/d ln V is 0.76.", "The remaining notes are on the crystal's structure and ground state.", "The crystal's relaxation began in space group P-62m with 9 atoms in the primitive cell, and didn't keep that symmetry.", "A non-collinear magnetic order, of which none was calculated, is likely to be lower."]}, "run_times": {"this_property": ["r²SCAN relaxation in a fixed cell, 7 runs (18 atoms, 392 k-points, spin-polarised): from 2.8 min (2 steps) to 6.3 min (6 steps) on 16 vCPUs (AMD EPYC), summing to 33 min."]}}